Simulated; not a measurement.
{"formula": "PrPt2B2C", "space_group": "I4/mmm", "property": "Bader charges", "method": {"name": "r²SCAN, with Bader's analysis of the density", "program": "our DFT code", "known_error": "In our tests on ten compounds of lanthanides with 4f in the core, our DFT code's charge on the lanthanide was 0.03 to 0.08 e higher than VASP's, and no other element's differed by more."}, "notes": ["A Bader charge is not an oxidation state: in a salt it's usually smaller, and in an alloy it also counts how the atoms share the space.", "Our own script averages the atoms' charges, and gives any maximum of the density on a bond between two like atoms of a non-metal or metalloid to those atoms.", "Electrons between the atoms, as in an electride, count as an atom's unless the density has a maximum there.", "The values leave out spin–orbit coupling.", "The remaining notes are on the crystal's structure and ground state.", "Pr is calculated as trivalent, with its 4f electrons held in the core, so their moment and levels are left out. Its PAW file is pslibrary's, regenerated with an added f projector that was set by agreement with VASP.", "The ground state's values with spin–orbit coupling are our DFT code's without it, plus the changes that VASP finds in r²SCAN, since our DFT code can't add it with our PAW files that hold 4f electrons in the core."], "values": {"mean_charges_e": {"Pr": 1.8, "Pt": -0.63, "B": 0.96, "C": -2.47}, "mean_basin_volumes_Å3": {"Pr": 17.9, "Pt": 18.4, "B": 5.2, "C": 15.1}}, "structure": {"cell": {"a": 3.857, "c": 10.762}, "sites": [["Pr", "2a", 0, 0, 0], ["Pt", "4d", 0, 0.5, 0.25], ["B", "4e", 0, 0, 0.3622], ["C", "2b", 0, 0, 0.5]], "relaxed_in": "r²SCAN", "starting_structure": "a calculated one from the Materials Project"}, "ground_state": {"method": "r²SCAN", "program": "our DFT code", "energy_above_hull_meV_per_atom": 13, "magnetic_order_without_4f_moments": "none"}, "run_times": {"this_property": ["Our DFT code, r²SCAN single point with Bader charges (6 atoms, 1,125 k-points): 19 s on 4 vCPUs (AMD EPYC)."]}}